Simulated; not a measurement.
{"formula": "TlAgMn2Br6", "space_group": "C2/c", "property": "electric field gradients and quadrupole couplings", "method": {"name": "r²SCAN+U+rVV10 (U = 1.7 eV on Mn)", "program": "dft", "known_error": "In our tests on 74 crystals, none a known magnet or with a U, 83 quadrupole couplings lay typically 10% from the measured ones, but small ones can be far off, and in four salts with nearly degenerate d orbitals Fe's Mössbauer splittings were mostly 1.6 to 3 times too large."}, "notes": ["The gradients are for atoms at rest. Vzz is the tensor's principal value of largest size. A coupling is the size of eQVzz/h, for the isotope's tabulated quadrupole moment Q (Stone, IAEA, INDC(NDS)-0833, 2021). A site's number counts its element's sites in the structure's order.", "Spin–orbit coupling is left out, which can move the gradients at and beside Tl. In our tests it moved some heavy elements' by next to nothing, and Bi's in Bi₂Se₃ by over half.", "We haven't compared a gradient at Tl with measurement, so the known error doesn't cover it.", "The gradients are those of the magnetic state, whose order, uneven filling of the orbitals or slight distortion can give a site a gradient or an asymmetry that the structure's symmetry forbids. Where it makes a site's atoms differ, the largest is given. An NQR line leaves out the hyperfine field of that order, which would split it.", "The remaining notes are on the crystal's structure and ground state.", "In our tests on five chlorides and bromides, the gap in r²SCAN with a U was up to 1.5 eV too narrow.", "r²SCAN+U+rVV10 can choose the wrong magnetic order, or give one to a crystal that really has none."], "caution": "Some of these results are doubtful; see the notes after them.", "structure": {"cell": {"a": 14.453, "b": 12.238, "c": 7.691, "beta": 111.07}, "sites": [["Tl", "4e", 0, 0.1536, 0.25], ["Ag", "4e", 0, 0.7937, 0.25], ["Mn", "8f", 0.1889, 0.4372, 0.229], ["Br", "8f", 0.1259, 0.0543, 0.6579], ["Br", "8f", 0.1427, 0.2603, 0.058], ["Br", "8f", 0.122, 0.4097, 0.4931]], "relaxed_in": "r²SCAN+U+rVV10 (U = 1.7 eV on Mn)", "starting_structure": "a calculated one from the Alexandria database"}, "values": {"sites": {"Tl": {"Vzz_1e21_V_per_m2": -7.3, "asymmetry": 0.12}, "Ag": {"Vzz_1e21_V_per_m2": -8.28, "asymmetry": 0.01}, "Mn": {"Vzz_1e21_V_per_m2": 1.19, "asymmetry": 0.84, "isotope": "55Mn", "quadrupole_coupling_size_MHz": 9.46, "highest_NQR_line_MHz": 2.57}, "Br1": {"Vzz_1e21_V_per_m2": 17.1, "asymmetry": 0.18, "Vzz_axis": "at 14° to its shortest bond (to Mn)", "isotope": "79Br", "quadrupole_coupling_size_MHz": 127, "highest_NQR_line_MHz": 64.0}, "Br2": {"Vzz_1e21_V_per_m2": 20.2, "asymmetry": 0.38, "Vzz_axis": "at 26° to its shortest bond (to Mn)", "isotope": "79Br", "quadrupole_coupling_size_MHz": 151, "highest_NQR_line_MHz": 77.0}, "Br3": {"Vzz_1e21_V_per_m2": -17.6, "asymmetry": 0.7, "Vzz_axis": "at 90° to its shortest bond (to Mn)", "isotope": "79Br", "quadrupole_coupling_size_MHz": 131, "highest_NQR_line_MHz": 70.6}}}, "ground_state": {"method": "r²SCAN+U+rVV10", "program": "dft", "energy_above_hull_meV_per_atom": 104, "magnetic_order": "antiferromagnetic"}, "notes_on_the_results": {"notes": ["By Löwdin's projections, Br1's p orbital along the axis of Vzz holds 1.78 electrons, and the two across it 1.88 each on average; Br2's p orbital along the axis of Vzz holds 1.76 electrons, and the two across it 1.89 each on average; Br3's p orbital along the axis of Vzz holds 1.95 electrons, and the two across it 1.82 each on average. These counts move charge from anions to cations, so they compare only between sites with like neighbours, and to about 0.03 electron. In our tests an imbalance of under 0.2 electron followed the gradient poorly.", "Where the asymmetry is near 1, Vzz's sign and axis say little.", "The remaining notes are on the crystal's structure and ground state.", "The crystal's relaxation moved far from the starting structure."]}, "run_times": {"this_property": ["r²SCAN+U+rVV10 single point with electric field gradients (20 atoms, 75 k-points, spin-polarised): 2.0 min on 16 vCPUs (Intel Xeon).", "r²SCAN+U+rVV10 single point (20 atoms, 75 k-points, spin-polarised): 2.0 min on 16 vCPUs (Intel Xeon).", "Together these used 65 vCPU-minutes."]}}